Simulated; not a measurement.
{"formula": "SrMgPdZn2", "space_group": "Imm2", "property": "orbital make-up of the electronic states", "method": {"name": "r²SCAN, with Löwdin's projections of the states", "program": "our DFT code", "known_error": "In our tests on 61 crystals, our DFT code and VASP agreed within 0.05 eV on a centre and 1 point on a share nine times in ten, but another choice of orbitals often changes a share by 10 to 60% of itself, and typically moves a centre by 0.1 eV, or by 0.3 for an early metal's d and 0.7 for a metal's p."}, "notes": ["Our DFT code projects the states on free atoms' orbitals, made orthogonal by Löwdin's method, and our own script averages over energy, so counts and shares are approximate.", "A shell's centre is the mean energy of the middle 80% of its filled states, over all its element's atoms, and its marks are the means around their 10% and 90% points. Its count includes its share of the bonds, so a formally empty shell has one too.", "In our tests against measurement (in arXiv:1505.05245 and arXiv:2007.11150), r²SCAN put the d states of Zn and Cd 1.6 to 3.2 eV too high.", "Energies are from the Fermi level, and states are counted down to −12 eV, or −17 for Zn 3d. A shell may have gaps between its marks, so its centre is a mean and needn't be a level. Weight in a distant band can pull a mark far out, and the centre too.", "Densities of states are of both spins, and are converged to about 5%, except beside narrow peaks and in dips. Those at the Fermi level are averaged over about 0.1 eV, so beside a steep edge they take in its tail.", "The empty d shell of Sr is projected on for the shares, and not for the counts.", "The d shell of Sr is wide enough to take in part of the neighbours' states, so its weight at the Fermi level can be too high."], "caution": "Some of these results are doubtful; see the notes after them.", "structure": {"cell": {"a": 4.236, "b": 4.312, "c": 11.665}, "sites": [["Sr", "2a", 0, 0, 0], ["Mg", "2b", 0, 0.5, 0.2423], ["Pd", "2a", 0, 0, 0.6074], ["Zn", "2a", 0, 0, 0.3874], ["Zn", "2b", 0, 0.5, 0.7419]], "relaxed_in": "r²SCAN", "starting_structure": "a calculated one from the Alexandria database"}, "values": {"filled_shells": {"Pd 4d": {"electrons_per_atom": 9.7, "centre_eV": -3.1, "lower_mark_eV": -3.8, "upper_mark_eV": -2.4}, "Zn 3d": {"electrons_per_atom": 10.0, "centre_eV": -7.37, "lower_mark_eV": -7.6, "upper_mark_eV": -7.1}}, "states_at_the_fermi_level_per_eV_per_atom": 0.44, "mean_states_per_eV_per_atom_in_ranges_from_the_fermi_level": {"−1.5 to 0 eV": 0.37, "−0.3 to 0 eV": 0.4, "0 to 0.3 eV": 0.5, "0 to 1.5 eV": 0.5}, "shares_at_the_fermi_level_percent": {"Sr 4d": 29, "Pd 4d": 6, "Zn 3d": 1, "the rest": 65}, "states_at_the_fermi_level_per_eV_per_atom_of_its_element": {"Sr 4d": 0.64, "Pd 4d": 0.12, "Zn 3d": 0.006}}, "ground_state": {"method": "r²SCAN", "program": "our DFT code", "energy_above_hull_meV_per_atom": 40, "magnetic_order": "none"}, "notes_on_the_results": {"notes": ["Within 1.5 eV of the Fermi level the density of states, per eV and atom and averaged over about 0.1 eV, is highest (0.55) at +0.90 eV. Within 1.5 eV of the Fermi level it is lowest (0.24) at −1.20 eV.", "The rest of the states lies in shells that aren't named, such as most elements' outer s, or in no orbital, as between the atoms. At the Fermi level it is so large that the named shells are a poor description. Most metals' empty p shells aren't projected on, so their neighbours' counts and shares take in part of that weight."]}, "run_times": {"this_property": ["Our DFT code, r²SCAN single point with density of states, 2 runs (5 atoms, 9×9×9 k-mesh, 17×17×17 k-mesh for the density of states): 29 to 30 s each on 16 vCPUs (AMD EPYC).", "Of these, the runs added for the analysis of the shells (methods run: r²SCAN) used 7.7 vCPU-minutes.", "Of these, the runs added for the analysis of the Fermi level (methods run: r²SCAN) used 8.0 vCPU-minutes.", "A calculation may also rest on runs that weren't added for it."]}}